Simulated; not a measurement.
{"formula": "Ca2AuAl", "space_group": "P2_1/m", "property": "electric field gradients and quadrupole couplings", "method": {"name": "r²SCAN", "program": "dft", "known_error": "These runs use's own PAW data, which differ from the ground state's."}, "notes": ["The gradients are for atoms at rest. Vzz is the tensor's principal value of largest size. A coupling is the size of eQVzz/h, for the isotope's tabulated quadrupole moment Q (Stone, IAEA, INDC(NDS)-0833, 2021). A site's number counts its element's sites in the structure's order.", "Spin–orbit coupling is left out, which can move the gradients at and beside Au. In our tests it moved some heavy elements' by next to nothing, and Bi's in Bi₂Se₃ by over half."], "caution": "Some of these results are doubtful; see the notes after them.", "structure": {"cell": {"a": 5.933, "b": 4.336, "c": 8.737, "beta": 106.13}, "sites": [["Ca", "2e", 0.2066, 0.25, 0.4225], ["Ca", "2e", 0.727, 0.25, 0.9319], ["Au", "2e", 0.1631, 0.25, 0.7818], ["Al", "2e", 0.6523, 0.25, 0.2806]], "relaxed_in": "r²SCAN", "starting_structure": "a calculated one from the Alexandria database"}, "values": {"sites": {"Ca1": {"Vzz_1e21_V_per_m2": -0.94, "asymmetry": 0.32, "isotope": "43Ca", "quadrupole_coupling_size_MHz": 0.924, "highest_NQR_line_MHz": 0.196}, "Ca2": {"Vzz_1e21_V_per_m2": -0.65, "asymmetry": 0.65, "isotope": "43Ca", "quadrupole_coupling_size_MHz": 0.637, "highest_NQR_line_MHz": 0.131}, "Au": {"Vzz_1e21_V_per_m2": -18.0, "asymmetry": 0.69, "Vzz_axis": "along b", "isotope": "197Au", "quadrupole_coupling_size_MHz": 238, "highest_NQR_line_MHz": 128}, "Al": {"Vzz_1e21_V_per_m2": 0.44, "asymmetry": 0.54, "isotope": "27Al", "quadrupole_coupling_size_MHz": 1.58, "highest_NQR_line_MHz": 0.45}}}, "ground_state": {"method": "r²SCAN", "program": "dft", "energy_above_hull_meV_per_atom": 61, "magnetic_order": "none"}, "notes_on_the_results": {"notes": ["By Löwdin's projections in the DFT code, Au's d orbitals hold 9.65 electrons, and dxy + dx²−y² − (dxz + dyz)/2 − dz² is +0.05, with z along the axis of Vzz. These counts move charge from anions to cations, so they compare only between sites with like neighbours, and to about 0.03 electron. A positive imbalance makes Vzz more positive, but uneven p orbitals, which aren't counted, often outweigh it.", "The gradient at Au is less sure than the known error says. Those of linear gold(I) were 11 to 38% too small, and those of square-planar gold(III) up to 1.9 mm/s off, most of all where the measured one is near zero.", "At Ca1, Ca2 and Al, a coarser mesh of k-points may change the gradient by up to a quarter, or by 0.04 × 10²¹ V/m² where it is small."]}, "run_times": {"this_property": ["r²SCAN single point with electric field gradients (8 atoms, 1,820 k-points): 5.7 min on 4 vCPUs (Intel Xeon).", "r²SCAN single point with electric field gradients on a coarser k-mesh as a check (8 atoms, 864 k-points): 51 s on 4 vCPUs (Intel Xeon).", "r²SCAN single point (8 atoms, 420 k-points): 13 s on 16 vCPUs (Intel Xeon).", "Together these used 30 vCPU-minutes."]}}